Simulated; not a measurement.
{"formula": "HoOs2Si2", "space_group": "I4/mmm", "property": "surface energy and work function", "of": {"face": "(1 0 1)", "terminations": ["Ho, with Os at 0.95 Å beneath it as cut", "Os, with Si at 0.46 Å beneath it as cut"]}, "method": {"name": "r²SCAN on a slab", "program": "our DFT code", "known_error": "In our r²SCAN tests, work functions were 0.2 eV too low on average and up to 0.7 (37 faces of 16 crystals), and five elements' mean surface energies within 21% of measurement; compounds' are untested."}, "notes": ["The surface stress is rough: in our test on one face of a metal, it went from 0.8 to 1.9 N/m with the mesh and the thickness.", "The cut breaks 18.5 Ho–Os (3.17 Å), 18.5 Ho–Si (3.18 Å), 9.2 Os–Os (2.94 Å) and 9.2 Os–Si (2.38 Å) bonds per nm², for the two new faces together.", "The slab's two sides differ, so its energy and stress are their means, and any pair of numbers is in the order of the terminations.", "The slab is bare and stoichiometric. A learned potential (PET-OMat) chose its cut and starting positions, from which r²SCAN relaxed it, with its middle held. A reconstruction may have been missed, and no other thickness was tried.", "The values leave out spin–orbit coupling.", "The remaining notes are on the crystal's structure and ground state.", "Ho is calculated as trivalent, with its 4f electrons held in the core, so their moment and levels are left out. Its PAW file is pslibrary's, regenerated with an added f projector that was set by agreement with VASP.", "The ground state's values with spin–orbit coupling are our DFT code's without it, plus the changes that VASP finds in r²SCAN, since our DFT code can't add it with our PAW files that hold 4f electrons in the core."], "structure": {"cell": {"a": 4.154, "c": 9.572}, "sites": [["Ho", "2a", 0, 0, 0], ["Os", "4d", 0, 0.5, 0.25], ["Si", "4e", 0, 0, 0.3714]], "relaxed_in": "r²SCAN", "starting_structure": "a measured one from the Crystallography Open Database", "slab": {"atoms": 20, "thickness_A": 15.2, "surface_cell": {"a": 4.15, "b": 5.62, "gamma": 111.7}}}, "values": {"mean_surface_energy_J_per_m2": 2.63, "work_function_eV": [3.22, 4.85], "mean_tensile_surface_stress_averaged_over_directions_N_per_m": 1.1, "outer_atoms_move_out_from_slab_middle_A": [{"Ho": -0.31}, {"Os": -0.16}]}, "ground_state": {"method": "r²SCAN", "program": "our DFT code", "energy_above_hull_meV_per_atom": 0, "magnetic_order_without_4f_moments": "none"}, "notes_on_the_results": {"notes": ["Another cut of this face gives 2.6 J/m²."]}, "run_times": {"this_property": ["The learned potential PET-OMat, first guess at the structure, which DFT may not use (5 atoms): 10 s on 4 vCPUs (Intel Xeon).", "The learned potential PET-OMat, screening and relaxations of candidate slabs, 3 runs (at most 112 atoms): from 25 s (1 face) to 2.6 min (12 faces) on 16 vCPUs, summing to 3.5 min.", "Our DFT code, r²SCAN relaxation in a fixed cell, 5 runs (cell with vacuum): from 15 s (15 atoms, 81 k-points, 4 steps) to 62 s (40 atoms, 36 k-points, 6 steps) on 16 vCPUs (AMD EPYC), summing to 3.3 min.", "Our DFT code, r²SCAN single point, 4 runs: from 33 s to 59 s (both of those: 5 atoms, 2,366 k-points) on 4 vCPUs (AMD EPYC), summing to 2.9 min.", "Our DFT code, r²SCAN single point, 6 runs: from 19 s (10 atoms, 1,404 k-points) to 73 s (40 atoms, 78 k-points, cell with vacuum) on 16 vCPUs (AMD EPYC), summing to 4.6 min.", "Together these used 3.3 vCPU-hours.", "These runs were for 5 cuts of its faces together."]}}